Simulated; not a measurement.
{"material": "amorphous Ge₀.₉Mg₀.₁O₁.₉ on Ga₂AsP", "family": "amorphous insulators on silicon, germanium and other cubic channels", "design": {"channel": "Ga2AsP", "host": "Ge", "guest": "Mg", "share": 0.1, "nitrogen": 0}, "what": "one cell of amorphous Ge₀.₉Mg₀.₁O₁.₉", "formula": "Mg4Ge36O76", "method": "Quenched from the melt with the learned potential PET-MAD, which also gave the vibrations, and relaxed with its cell in r²SCAN (our DFT code). The gap with vibrations is from one snapshot, so its difference from the gap at rest is noisy. A gap is at Γ. It passes over one filled level for every 20 anions, and up to as many empty ones that are spread over fewer than ten atoms. The optical permittivity is from r²SCAN in VASP.", "check_against_measurements": {"summary": "This method failed its check, against internal photoemission from one group on 12 channels and photoemission from seven groups on silicon. Between channels, a change in the insulator's conduction edge over the channel's valence edge was 0.68 eV off (root mean square), where 0.5 was allowed and predicting no change gives 0.70. A change of insulator was 0.69 eV off for electrons, against 0.64, and 0.87 for holes, against 0.92. Without silica, both were about twice as far off as predicting no change. Against internal photoemission, the conduction edges of insulators other than silica lay 0.5 eV too low on silicon, on average, and 0.5 eV too high on germanium. Barriers for holes were 0.7 eV too high on average, and Al₂O₃'s and HfO₂'s on silicon 0.9 to 2.3 eV too high. Nine of the alloy channels weren't compared, SiGe among them. The channel's gap, which the barrier for electrons subtracts, is unchecked, as are the density, the permittivity and the bonds.", "properties": {}}, "caveats": ["By our own rule, a cell is partly crystallised if its cations' strongest Bragg peak is over half a perfect crystal's. Glassy ones have 0.15 to 0.4 of it, and some lie between.", "The hybrid's gaps of these glasses can miss those of real films by about 2 eV either way. Silica's is 9.9 eV against a measured 8.9 (Afanas'ev and Stesmans, 2000)."], "quench_ps": 14.4, "partly_crystallised": false, "density_g_cm3": 3.669, "optical_permittivity_zz": 2.667, "gap_ev": {"r2scan": 3.376, "hse06": 4.556, "dielectric_dependent_pbe0": 6.62, "dielectric_dependent_pbe0_with_vibrations": 6.321}, "cations": {"Ge": {"anions_around": 4.083, "median_bond_angstrom": 1.757}, "Mg": {"anions_around": 4.5, "median_bond_angstrom": 2.043}}, "largest_force_left_ev_angstrom": 0.036, "structure_from_learned_potential": {"lattice_angstrom": [[12.185, 0.0, 0.0], [0.0, 12.185, 0.0], [0.0, 0.0, 12.185]], "sites_fractional": [["O", 0.1569, 0.4368, 0.5354], ["O", 0.3536, 0.9805, 0.8233], ["O", 0.6554, 0.9013, 0.294], ["O", 0.407, 0.7173, 0.1424], ["O", 0.5529, 0.9254, 0.943], ["O", 0.7335, 0.0315, 0.8383], ["O", 0.8685, 0.6535, 0.8035], ["Ge", 0.3953, 0.393, 0.166], ["O", 0.8597, 0.8391, 0.1852], ["O", 0.0814, 0.8838, 0.6981], ["O", 0.2276, 0.5118, 0.7355], ["O", 0.5535, 0.9525, 0.683], ["O", 0.2023, 0.3823, 0.9522], ["O", 0.4742, 0.7874, 0.7933], ["Ge", 0.786, 0.7578, 0.5265], ["O", 0.0306, 0.1373, 0.2977], ["Ge", 0.653, 0.3225, 0.5059], ["Ge", 0.3732, 0.6801, 0.8158], ["O", 0.4316, 0.3806, 0.0218], ["O", 0.8269, 0.2344, 0.7318], ["O", 0.8662, 0.3069, 0.2818], ["Ge", 0.0045, 0.2727, 0.2588], ["Mg", 0.5625, 0.8338, 0.3966], ["Ge", 0.3649, 0.7323, 0.4983], ["Ge", 0.732, 0.3611, 0.7407], ["O", 0.6311, 0.2635, 0.2556], ["Ge", 0.1383, 0.6442, 0.1782], ["O", 0.0851, 0.3171, 0.7609], ["O", 0.2431, 0.8048, 0.4666], ["Ge", 0.8396, 0.0961, 0.7702], ["Ge", 0.4211, 0.8774, 0.9098], ["Ge", 0.3069, 0.8219, 0.1224], ["O", 0.444, 0.7023, 0.3727], ["O", 0.0988, 0.5392, 0.0865], ["O", 0.0807, 0.7109, 0.8552], ["O", 0.7856, 0.6086, 0.1726], ["Ge", 0.791, 0.8771, 0.3073], ["O", 0.0914, 0.655, 0.6201], ["O", 0.0972, 0.9192, 0.3176], ["O", 0.6594, 0.4541, 0.0464], ["Ge", 0.6106, 0.0514, 0.9075], ["O", 0.9574, 0.0972, 0.8511], ["Ge", 0.0393, 0.3997, 0.4623], ["O", 0.8704, 0.0202, 0.6543], ["O", 0.5223, 0.3271, 0.4478], ["Ge", 0.9763, 0.9928, 0.9496], ["O", 0.4116, 0.2732, 0.2405], ["O", 0.9144, 0.8732, 0.8919], ["O", 0.6771, 0.7524, 0.7359], ["Ge", 0.9755, 0.9328, 0.6109], ["Ge", 0.1401, 0.403, 0.0862], ["Ge", 0.7675, 0.5666, 0.0359], ["Ge", 0.7569, 0.2182, 0.3099], ["O", 0.95, 0.5156, 0.4712], ["O", 0.2539, 0.3999, 0.17], ["O", 0.314, 0.8834, 0.2535], ["O", 0.9776, 0.2873, 0.5168], ["Ge", 0.1965, 0.5576, 0.5992], ["O", 0.2419, 0.6165, 0.2751], ["O", 0.3105, 0.175, 0.0046], ["Ge", 0.7788, 0.1136, 0.0886], ["Ge", 0.2314, 0.9104, 0.3671], ["O", 0.7762, 0.6267, 0.5857], ["O", 0.4911, 0.1079, 0.3872], ["O", 0.8193, 0.25, 0.0601], ["O", 0.1766, 0.7615, 0.1048], ["Ge", 0.0083, 0.0174, 0.3741], ["Ge", 0.4509, 0.042, 0.7291], ["O", 0.1093, 0.983, 0.9839], ["O", 0.8477, 0.4254, 0.6691], ["O", 0.8725, 0.9724, 0.3798], ["O", 0.3949, 0.0988, 0.6106], ["O", 0.8833, 0.0251, 0.0555], ["Mg", 0.5539, 0.4907, 0.9154], ["O", 0.045, 0.0133, 0.514], ["Ge", 0.7262, 0.6367, 0.8], ["O", 0.2711, 0.7298, 0.7229], ["Ge", 0.2005, 0.3835, 0.7907], ["O", 0.3082, 0.6004, 0.5226], ["O", 0.906, 0.8116, 0.5812], ["Mg", 0.9624, 0.2974, 0.6703], ["O", 0.3481, 0.93, 0.0362], ["O", 0.9073, 0.6774, 0.0229], ["O", 0.3291, 0.3146, 0.8059], ["O", 0.4511, 0.5094, 0.2289], ["O", 0.6728, 0.502, 0.7805], ["Ge", 0.127, 0.7492, 0.7237], ["O", 0.6854, 0.3149, 0.8729], ["O", 0.6333, 0.3163, 0.6469], ["Ge", 0.3332, 0.2976, 0.9489], ["O", 0.3412, 0.7566, 0.9372], ["Ge", 0.564, 0.8091, 0.6645], ["O", 0.2698, 0.0381, 0.4225], ["O", 0.7271, 0.2088, 0.4511], ["O", 0.646, 0.1103, 0.0333], ["O", 0.7257, 0.4398, 0.4669], ["O", 0.4691, 0.7209, 0.5978], ["Ge", 0.9452, 0.735, 0.8939], ["Ge", 0.5123, 0.2389, 0.3343], ["Ge", 0.7556, 0.3554, 0.9925], ["Ge", 0.403, 0.0375, 0.4775], ["O", 0.0788, 0.3754, 0.326], ["Ge", 0.8955, 0.7035, 0.1693], ["O", 0.8047, 0.7511, 0.3841], ["O", 0.4433, 0.9008, 0.4759], ["O", 0.6841, 0.6423, 0.943], ["O", 0.0475, 0.2997, 0.121], ["O", 0.8535, 0.4624, 0.9768], ["O", 0.0129, 0.6704, 0.2432], ["Mg", 0.2506, 0.0387, 0.9613], ["Ge", 0.3851, 0.6349, 0.2574], ["O", 0.5209, 0.1287, 0.8228], ["O", 0.6546, 0.8192, 0.5365], ["Ge", 0.8294, 0.5014, 0.544], ["O", 0.4322, 0.5578, 0.8416], ["O", 0.7787, 0.0996, 0.2315]]}, "structure_after_r2scan": {"lattice_angstrom": [[12.111, -0.08, 0.172], [-0.08, 12.057, 0.173], [0.172, 0.173, 12.178]], "sites_fractional": [["O", 0.1423, 0.4339, 0.532], ["O", 0.349, 0.9712, 0.8193], ["O", 0.6771, 0.8724, 0.2812], ["O", 0.4077, 0.7182, 0.1407], ["O", 0.55, 0.9085, 0.9349], ["O", 0.7313, 0.0217, 0.8214], ["O", 0.8773, 0.6753, 0.8025], ["Ge", 0.3941, 0.3855, 0.1549], ["O", 0.8944, 0.823, 0.1927], ["O", 0.092, 0.8864, 0.681], ["O", 0.2163, 0.498, 0.7307], ["O", 0.5512, 0.95, 0.6737], ["O", 0.1999, 0.3673, 0.937], ["O", 0.4703, 0.7788, 0.7847], ["Ge", 0.7924, 0.7748, 0.5406], ["O", 0.0466, 0.1434, 0.2816], ["Ge", 0.6422, 0.3411, 0.5153], ["Ge", 0.3688, 0.6686, 0.8086], ["O", 0.4321, 0.371, 0.0099], ["O", 0.8299, 0.2447, 0.7536], ["O", 0.8668, 0.3054, 0.278], ["Ge", 0.006, 0.2784, 0.2508], ["Mg", 0.5682, 0.8301, 0.3875], ["Ge", 0.3653, 0.7207, 0.4943], ["Ge", 0.7366, 0.3667, 0.7442], ["O", 0.6294, 0.305, 0.2702], ["Ge", 0.1451, 0.6318, 0.1767], ["O", 0.0935, 0.2819, 0.7428], ["O", 0.2476, 0.8006, 0.4663], ["Ge", 0.8459, 0.1066, 0.7991], ["Ge", 0.4152, 0.8641, 0.9039], ["Ge", 0.3076, 0.8233, 0.132], ["O", 0.4455, 0.6939, 0.3672], ["O", 0.1315, 0.5452, 0.0634], ["O", 0.0865, 0.7294, 0.855], ["O", 0.7809, 0.6054, 0.1724], ["Ge", 0.8137, 0.8696, 0.3049], ["O", 0.0843, 0.6526, 0.6212], ["O", 0.1053, 0.9206, 0.3213], ["O", 0.6446, 0.4589, 0.0449], ["Ge", 0.6099, 0.0372, 0.9016], ["O", 0.9304, 0.1153, 0.9099], ["Ge", 0.03, 0.3996, 0.4524], ["O", 0.9369, 0.0748, 0.6881], ["O", 0.509, 0.3394, 0.4616], ["Ge", 0.9631, 0.9968, 0.9908], ["O", 0.4113, 0.2724, 0.243], ["O", 0.9124, 0.8833, 0.9151], ["O", 0.6775, 0.7571, 0.7297], ["Ge", 0.9838, 0.957, 0.617], ["Ge", 0.1429, 0.4021, 0.0693], ["Ge", 0.7561, 0.5668, 0.0372], ["Ge", 0.7462, 0.2341, 0.3165], ["O", 0.9418, 0.5157, 0.4562], ["O", 0.252, 0.3768, 0.1545], ["O", 0.3248, 0.8907, 0.2552], ["O", 0.9706, 0.2787, 0.5001], ["Ge", 0.1864, 0.5513, 0.5968], ["O", 0.2456, 0.5996, 0.2736], ["O", 0.3121, 0.1634, 0.001], ["Ge", 0.7563, 0.1102, 0.1062], ["Ge", 0.2395, 0.9128, 0.3701], ["O", 0.8015, 0.6413, 0.5998], ["O", 0.5012, 0.1205, 0.3908], ["O", 0.7967, 0.2484, 0.0704], ["O", 0.1747, 0.7651, 0.1232], ["Ge", 0.0159, 0.025, 0.3634], ["Ge", 0.4498, 0.0374, 0.7259], ["O", 0.0991, 0.9908, 0.013], ["O", 0.8507, 0.4246, 0.6608], ["O", 0.8775, 0.9897, 0.3541], ["O", 0.3947, 0.0975, 0.6088], ["O", 0.8647, 0.018, 0.0988], ["Mg", 0.5488, 0.4694, 0.9001], ["O", 0.0411, 0.0304, 0.5043], ["Ge", 0.735, 0.6482, 0.8013], ["O", 0.2701, 0.7181, 0.7121], ["Ge", 0.1997, 0.3614, 0.7768], ["O", 0.3034, 0.5895, 0.519], ["O", 0.8694, 0.8698, 0.6137], ["Mg", 0.9685, 0.2554, 0.654], ["O", 0.344, 0.9207, 0.0289], ["O", 0.9239, 0.6686, 0.024], ["O", 0.3329, 0.3007, 0.7953], ["O", 0.4518, 0.5032, 0.2132], ["O", 0.6834, 0.5112, 0.7841], ["Ge", 0.128, 0.7495, 0.7172], ["O", 0.67, 0.3236, 0.877], ["O", 0.6319, 0.3231, 0.6575], ["Ge", 0.3334, 0.2867, 0.9393], ["O", 0.3328, 0.7414, 0.9296], ["Ge", 0.5613, 0.8056, 0.6572], ["O", 0.2764, 0.0404, 0.4245], ["O", 0.7206, 0.2304, 0.4598], ["O", 0.6389, 0.095, 0.0275], ["O", 0.7082, 0.468, 0.4803], ["O", 0.4695, 0.7141, 0.5903], ["Ge", 0.9503, 0.7458, 0.9014], ["Ge", 0.5087, 0.2582, 0.3433], ["Ge", 0.7413, 0.3557, 0.9969], ["Ge", 0.4109, 0.0395, 0.476], ["O", 0.0777, 0.3833, 0.3159], ["Ge", 0.9052, 0.6843, 0.1682], ["O", 0.8441, 0.765, 0.4064], ["O", 0.4508, 0.9031, 0.4656], ["O", 0.6961, 0.6603, 0.9446], ["O", 0.0362, 0.3115, 0.1099], ["O", 0.8436, 0.4617, 0.9806], ["O", 0.014, 0.6268, 0.2397], ["Mg", 0.2433, 0.0295, 0.9621], ["Ge", 0.3886, 0.6264, 0.2531], ["O", 0.5208, 0.1194, 0.8208], ["O", 0.654, 0.8158, 0.529], ["Ge", 0.8281, 0.5124, 0.5448], ["O", 0.4285, 0.5448, 0.8314], ["O", 0.7279, 0.1101, 0.2472]]}, "run_times": ["r²SCAN and HSE06 on the channel's crystal in our DFT code (8 atoms): 49 s on 16 vCPUs (AMD EPYC).", "melt, quench and vibrations of the glass with PET-MAD, 6 runs (116 atoms): 2,576 to 3,053 s each on 4 vCPUs (AMD EPYC).", "r²SCAN relaxation of the glass in our DFT code, 6 runs (116 atoms): 198 to 528 s each on 16 vCPUs (AMD EPYC, Intel Xeon).", "levels of the glass in our DFT code, once with HSE06 and twice with dielectric-dependent PBE0, 6 runs (116 atoms): 455 to 645 s each on 16 vCPUs (AMD EPYC).", "melt and quench of the insulator on the channel with PET-MAD, 10 runs (239 atoms): 1,155 to 1,737 s each on 16 vCPUs (AMD EPYC).", "r²SCAN relaxation of the stack in our DFT code, 10 runs (239 atoms): 249 to 513 s each on 16 vCPUs (AMD EPYC, Intel Xeon)."]}